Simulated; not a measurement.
{"formula": "Zn8GaAl6", "space_group": "P-3", "property": "optical response and colour of a metal", "method": {"name": "r²SCAN", "program": "dft", "known_error": "In our tests on 21 metals, its reflectance near 633 nm missed the measured one by 4 percentage points in the median, but by 19 to 28 in copper, TiN and AuAl₂, and in an earlier test by 38 in VN."}, "notes": ["The spectrum is that of independent particles, without local fields or spin–orbit coupling. The free electrons' damping isn't calculated, but taken as 0.1 eV. The transitions between bands are smeared by 0.1 eV, and their lifetimes, which would smooth peaks and dips, are left out.", "A reflectance is a flat surface's at normal incidence, and the colour is that of its mirror reflection in daylight. They and ε are means over polarisations. The film is free-standing and has that mean ε, and the sunlight is AM1.5G. The sphere is far smaller than the wavelength, and a value for a range is a mean over photon energy.", "The lowest plasmon is taken as the first energy at which ε₁ rises through zero with an ε₂ under 2, or under 5 if that zero is sharp. The strongest peak of energy loss can lie far higher. Over 8 eV ε₁ often grazes zero, so the plasmon can be many eV wide, and another zero could have counted. Its energy hasn't been tested against measurement."], "structure": {"cell": {"a": 7.539, "c": 4.902}, "sites": [["Zn", "2d", "1/3", "2/3", 0.3773], ["Zn", "6g", 0.0058, 0.3258, 0.5817], ["Ga", "1a", 0, 0, 0], ["Al", "6g", 0.1343, 0.6991, 0.9212]], "relaxed_in": "r²SCAN", "starting_structure": "a calculated one from the Alexandria database"}, "values": {"unscreened_plasma_energy_of_free_electrons_eV": 7.09, "least_unscreened_plasma_energy_over_polarisations_eV": 7.04, "polarisation_of_plasmon_and_onset": "none, as they are those of the mean ε", "lowest_plasmon_eV": 13.94, "interband_onset_eV": null, "reflectance_percent": {"450 nm": 87, "550 nm": 87, "633 nm": 87, "650 nm": 87}, "permittivity_at_633_nm": {"ε1": -47, "ε2": 28}, "interband_ε2": {"0.5 eV": 184, "0.75 eV": 138, "1 eV": 118, "1.25 eV": 90, "1.5 eV": 55, "2 eV": 25, "3 eV": 8.1, "5 eV": 1.6}, "plasmonic_quality_−ε1/ε2_at_633_nm": 1.7, "colour_CIELAB": {"L*": 95, "a*": 0, "b*": 0, "C*": 0}, "sunlight_absorbed_by_an_opaque_piece_percent": 13, "daylight_through_a_10_nm_film_percent": 9, "width_of_hyperbolic_range_eV": 0.0, "absorption_of_a_small_sphere_in_water_um2_per_um3": {"400 to 700 nm": 3.8, "700 to 1350 nm": 1.0}, "mean_interband_ε2_from_800_to_2500_nm": 113}, "ground_state": {"method": "r²SCAN", "program": "dft", "energy_above_hull_meV_per_atom": 120, "magnetic_order": "none"}, "notes_on_the_results": {"notes": ["The free electrons' plasma energy is 7.09 eV (7.0 across c and 7.2 along c). With the transitions between bands, the lowest plasmon lies at 13.94 eV, where the mean ε₁ rises through zero and ε₂, with the free electrons' part, is 0.38.", "The mean ε₂ of the transitions between bands is already over 1 at 0.3 eV, the lowest energy that is looked at, so no onset is given. A clear window, in which it stays under 1 just above the plasmon, is looked for only where the plasmon lies under 5 eV.", "At 633 nm, depending on the polarisation, it reflects 88% across c and 86% along c, a contrast of 2 points.", "The absorption of a small sphere of it in water has no strong, clear peak between 0.5 and 5 eV, but rises to 44 μm² per μm³ by 5 eV. The sphere's plasmon needs ε₁ near −3.5 and a small ε₂."]}, "run_times": {"this_property": ["r²SCAN single point with independent-particle optics (15 atoms, 252 k-points, 63-point k-mesh for the optics, 139 bands, k·p interpolation between the k-points): 65 s on 16 vCPUs (Intel Xeon)."]}}